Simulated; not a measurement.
{"formula": "Na2IrO3", "space_group": "C2/m", "property": "relaxed structure and ground state", "method": {"name": "vdW-DF2", "program": "VASP 6.6.1", "in_general": "The crystal is relaxed with density functional theory in VASP, a plane-wave PAW code, using vdW-DF2, a nonlocal van der Waals functional, with spin. DFT starts from a learned potential's guess (PET-MAD or PET-OMat) where that lies near the starting structure, and from the starting structure too where the guess goes far. A few collinear magnetic orders are tried wherever a moment survives, and the relaxation keeps the starting symmetry unless such an order lowers it. All this is at 0 K, for perfectly ordered crystals, without zero-point energy, spin–orbit coupling or a Hubbard U. VASP gives the energies, forces and stresses, and our own optimiser moves the atoms and the cell, with the stress corrected for the finite cutoff.", "caveats": ["The ground state's runs didn't search the filling of the open d or f shell, so a state of lower energy, perhaps with a gap, may have been missed."]}, "caution": "Some of these results are doubtful; see the notes after them.", "values": {"volume_Å3_per_atom": 12.13, "density_g_per_cm3": 6.53, "formation_energy_eV_per_atom": -1.527, "band_gap_eV": 0.0, "magnetic_order": "ferromagnetic", "net_spin_moment_μB_per_formula_unit": 1.0, "largest_atomic_spin_moment_μB": 0.47}, "structure": {"cell": {"a": 5.621, "b": 9.7, "c": 5.671, "beta": 109.68}, "sites": [["Na", "2a", 0, 0, 0], ["Na", "2d", 0, 0.5, 0.5], ["Na", "4g", 0, 0.3402, 0], ["Ir", "4h", 0, 0.167, 0.5], ["O", "4i", 0.2064, 0, 0.7115], ["O", "8j", 0.2458, 0.1838, 0.2918]], "relaxed_in": "vdW-DF2", "starting_structure": "a calculated one from the Materials Project", "before_relaxation": {"space_group": "C2/m", "cell": {"a": 5.477, "b": 9.47, "c": 5.533, "beta": 109.67}, "sites": [["Na", "2a", 0, 0, 0], ["Na", "2d", 0, 0.5, 0.5], ["Na", "4g", 0, 0.3405, 0], ["Ir", "4h", 0, 0.1669, 0.5], ["O", "4i", 0.204, 0, 0.709], ["O", "8j", 0.2453, 0.1843, 0.2928]]}}, "notes_on_the_results": {"notes": ["Relaxed Na₂IrO₃: space group C2/m, 12 atoms in the primitive cell, 12.13 Å³ per atom, 6.53 g/cm³", "Neighbours: Na1 has 6 O (2 at 2.30 and 4 at 2.51 Å) [NaO₆ octahedron, angles 80 to 100°]. Na2 has 6 O at 2.34 Å [NaO₆ octahedron, angles 81 to 99°]. Na3 has 6 O (2 at 2.33, 2 at 2.45 and 2 at 2.53 Å) [NaO₆ octahedron, angles 79 to 101°]. Ir has 6 O (4 at 2.10 and 2 at 2.11 Å) [IrO₆ octahedron, angles 79 to 95°]. O1 has 2 Ir at 2.11 Å and 4 Na (1 at 2.30, 1 at 2.34 and 2 at 2.45 Å). O2 has 2 Ir at 2.10 Å (101° apart) and 4 Na at 2.33 to 2.53 Å. The shortest Na–Na distance is 3.10 Å, Na–Ir 3.23 Å and Ir–Ir 3.24 Å.", "Formation energy: −1.527 eV per atom, from bcc Na (space group Im-3m), fcc Ir (space group Fm-3m) and O₂ molecules.", "Magnetism: undecided, since the lowest states are too close to rank with confidence. One has opposed spins and no net moment, and the results here are for another, which is ferromagnetic, with a net moment of 1.00 μB per formula unit (μ₀M = 0.160 T). The moments within atomic spheres, whose radii are about 0.4 of each atom's shortest bond and so grow with it, are Ir 0.47, O1 0.10, O2 0.11 μB.", "This is the lowest state found from 14 collinear starts. On the structure relaxed from parallel spins, rougher runs with fewer k-points give the states these energies in meV per Ir, by the share of Ir–Ir pairs that are opposed: parallel, 0; none at 3.24 Å and all at 5.65 Å, +0.4; 1/3 at 3.24 Å and all at 5.65 Å, +23; 1/3 at 3.24 Å and 3/4 at 5.65 Å, +23. With the full k-points, and relaxed only where that promised a gain, the best other state lies 0.3 meV per Ir higher. The list leaves out further states, from +25 up.", "Band gap (vdW-DF2): none, so it is a metal. The density of states at the Fermi level, averaged over about 0.1 eV, is 0.59 per eV per atom. Its spin polarisation is 100%, in favour of the minority spin. It is a half-metal: the majority spin has a gap of 1.73 eV, with the Fermi level 0.15 eV above the gap's lower edge."]}, "run_times": {"this_calculation": ["VASP, vdW-DF2 single point, 8 runs (12 atoms): from 35 s (96 k-points, light settings) to 4.7 min (384 k-points, spin-polarised) on 16 vCPUs, summing to 16 min.", "VASP, vdW-DF2 single point, 13 runs (spin-polarised): from 98 s (24 atoms, 48 k-points, light settings) to 78 min (48 atoms, 96 k-points) on 32 vCPUs, summing to 2.1 h.", "The learned potential PET-OMat, finite-difference Hessian to precondition DFT's relaxation, 3 runs: from 11 s (12 atoms) to 19 s (48 atoms) on 4 vCPUs (AMD EPYC), summing to 49 s.", "VASP, vdW-DF2 relaxation (12 atoms, 135 k-points, spin-polarised, 4 steps): 12 min on 16 vCPUs (AMD EPYC).", "VASP, vdW-DF2 relaxation, 2 runs (48 atoms, spin-polarised): 2.2 h (96 k-points, 3 steps) and 4.1 h (36 k-points, 26 steps) on 32 vCPUs.", "VASP, vdW-DF2 single point with band energies (12 atoms, 384 k-points, bands at 244 k-points, spin-polarised): 15 min on 16 vCPUs (AMD EPYC).", "Together these used 281 vCPU-hours."]}}